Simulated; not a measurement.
{"formula": "CoTiO3", "space_group": "R-3", "property": "dielectric response", "method": {"name": "PBEsol+U (U = 3.32 eV on Co) perturbation theory, at 0 K, in its magnetic order", "program": "dft", "known_error": "In our tests of PBEsol on magnetic insulators, nearly all with a U, the electronic permittivity was typically 17% above the measured one (17 crystals, whose mean errors ran from 5 to 40%), and the static one typically 15% off, mostly too high, and at worst by about 43% (19, many measured at room temperature)."}, "notes": ["The indices and the reflectance, at normal incidence, hold well below the gap and above the vibrations, and the polarisability is by Clausius and Mossotti's relation. A single permittivity is a mean over directions, and the single index and the reflectance follow from the mean electronic permittivity. The principal indices are listed lowest first, and the birefringence is their spread.", "Tensors have x along a and y in the plane of a and b, and a Born tensor is that of the atom at its site's listed position, with a row for each direction of the field.", "The listed frequencies are harmonic, at Γ and transverse, with each degenerate set given once. Stability away from Γ wasn't calculated.", "The remaining notes are on the crystal's structure and ground state.", "In our tests on oxides, the gap in r²SCAN with a U missed measured ones by 0.5 eV on average, and was about as often too wide as too narrow.", "r²SCAN+U can choose the wrong magnetic order, or give one to a crystal that really has none."], "structure": {"cell": {"a": 5.08, "c": 13.897}, "sites": [["Co", "6c", 0, 0, 0.1432], ["Ti", "6c", 0, 0, 0.3546], ["O", "18f", 0.0183, 0.3719, 0.9208]], "relaxed_in": "r²SCAN+U (U = 2.3 eV on Co and 1.4 eV on Ti)", "starting_structure": "a measured one from the Crystallography Open Database"}, "values": {"static_permittivity": 22.8, "electronic_permittivity": 6.6, "ionic_permittivity": 16.2, "refractive_index": 2.57, "principal_refractive_indices": [2.437, 2.633, 2.633], "birefringence": 0.196, "reflectance_below_the_gap": 0.193, "electronic_polarisability_Å3_per_formula_unit": 7.91, "static_permittivity_tensor": [[25.1, 0, 0], [0, 25.1, 0], [0, 0, 18.2]], "electronic_permittivity_tensor": [[6.93, 0, 0], [0, 6.93, 0], [0, 0, 5.94]], "born_charges_e": [{"site": "Co", "mean": 2.46, "tensor": [[2.3, 0, 0], [0, 2.3, 0], [0, 0, 2.79]]}, {"site": "Ti", "mean": 5.2, "tensor": [[5.95, 0.06, 0], [-0.06, 5.95, 0], [0, 0, 3.7]]}, {"site": "O", "mean": -2.55, "tensor": [[-3.43, -0.55, 0.69], [-0.51, -2.07, -0.41], [0.63, -0.38, -2.16]]}], "infrared_active_frequencies_cm-1": [225, 233, 290, 371, 406, 484, 505, 665], "permittivity_that_each_adds": [1.31, 2.96, 5.99, 0.12, 2.36, 0.87, 2.44, 0.16], "other_optical_frequencies_cm-1": [166, 207, 236, 264, 322, 370, 452, 464, 597, 679], "highest_polar_longitudinal_frequency_cm-1": 727}, "measured": ["The measured highest Raman-active phonon that isn't an LO mode is 693 cm⁻¹, at room temperature, by Raman scattering, on a single crystal (Dubrovin et al., arXiv:2008.05237, 2020).", "The measured static permittivity is 18.96, extrapolated from the paramagnet at 40 to 85 K, for 0 K, from the capacitance at 1 kHz, on a polycrystal (Harada et al., Physical Review B, 2016).", "The measured static permittivity is 12.67, along c, at room temperature, by far-infrared reflectivity, on a single crystal (Dubrovin et al., arXiv:2008.05237, 2020).", "The measured static permittivity is 23.83, in the basal plane, at room temperature, by far-infrared reflectivity, on a single crystal (Dubrovin et al., arXiv:2008.05237, 2020).", "The measured electronic permittivity is 4.08, along c, at room temperature, by far-infrared reflectivity, on a single crystal (Dubrovin et al., arXiv:2008.05237, 2020).", "The measured electronic permittivity is 5.18, in the basal plane, at room temperature, by far-infrared reflectivity, on a single crystal (Dubrovin et al., arXiv:2008.05237, 2020).", "A measured frequency includes anharmonicity, which a harmonic one leaves out, and a mode that the measurement doesn't see can lie higher.", "A static permittivity can change greatly with temperature where a phonon is soft.", "Measured: electronic permittivity 4.08 (ilmenite, single crystal, along c, 300 K, far-infrared reflectivity fit).", "Measured: highest zone-centre phonon 693 cm⁻¹ (ilmenite, single crystal, 300 K, polarized Raman scattering).", "Measured: static permittivity 19.5 (ceramic, microwave frequency).", "Measured: static permittivity 19.5 (ceramic, at microwave frequency)."], "ground_state": {"method": "r²SCAN+U", "program": "dft", "energy_above_hull_meV_per_atom": 0, "magnetic_order": "antiferromagnetic"}, "notes_on_the_results": {"notes": ["Perturbation theory here doesn't take r²SCAN+U with spin, so the crystal was relaxed again in PBEsol+U, with a U of 3.32 eV on Co. These results are for that crystal, and the structure that is given is the one from which it began. The new cell is 1.8% smaller, and its gap on the k-mesh is 2.42 eV.", "Of the 16.2 that the ions add to the mean permittivity, 5.99 comes from the vibration at 290 cm⁻¹ (kinetic energy 74% O and 16% Co), 2.96 from that at 233 cm⁻¹ (51% Co and 46% O) and 2.44 from that at 505 cm⁻¹ (86% O and 13% Ti). The lowest vibration that adds 0.1 or more is at 225 cm⁻¹ (43% Co, 41% Ti and 16% O), and adds 1.31. The polar vibrations' mean frequency, weighted by what each adds and taken over inverse squares, is 300 cm⁻¹.", "The lowest optical vibration's kinetic energy is 88% Co and 11% Ti, and the highest one's 99% O.", "The structure's symmetry forbids piezoelectricity."]}, "run_times": {"this_property": ["PBEsol+U single point, 4 runs (20 atoms, spin-polarised): from 12 s (32 k-points, light settings) to 18 s (49 k-points) on 4 vCPUs (Intel Xeon), summing to 63 s.", "PBEsol+U single point (20 atoms, 242 k-points, spin-polarised): 22 s on 16 vCPUs (Intel Xeon).", "PBEsol+U search for the lowest filling of the orbitals, 2 runs (20 atoms, 16 k-points, spin-polarised, light settings): 8 to 26 s each on 4 vCPUs.", "PBEsol+U relaxation (20 atoms, 49 k-points, spin-polarised, 7 steps): 1.8 min on 16 vCPUs (Intel Xeon).", "PBEsol+U single point with band energies, 2 runs (20 atoms, 242 k-points, spin-polarised): 10 s (bands at 29 k-points) and 18 s (bands at 48 k-points) on 16 vCPUs (Intel Xeon).", "PBEsol+U DFPT Γ-point phonons, permittivity and Born charges with their ground state (20 atoms, 81 k-points, 200-point k-mesh for the field's response in a reduced basis, spin-polarised): 17 min on 16 vCPUs (Intel Xeon).", "Together these used 5.4 vCPU-hours."]}}